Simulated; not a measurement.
{"formula": "Ca3Au9Sn2", "space_group": "Immm", "property": "Bader charges", "method": {"name": "r²SCAN, with Bader's analysis of the density", "program": "our DFT code", "known_error": "In our tests on over 100 crystals, our DFT code's and VASP's mean charges of an element differed by 0.01 e in the median, and by about 0.3 e at most, in perchlorates, where our DFT code's match a calculation with all the electrons."}, "notes": ["Sites are numbered by element in the order of the structure's list, and are given only where an element's atoms differ by 0.05 e or more.", "A Bader charge is not an oxidation state: in a salt it's usually smaller, and in an alloy it also counts how the atoms share the space.", "Our own script averages the atoms' charges, and gives any maximum of the density on a bond between two like atoms of a non-metal or metalloid to those atoms.", "Electrons between the atoms, as in an electride, count as an atom's unless the density has a maximum there.", "The values leave out spin–orbit coupling."], "values": {"mean_charges_e": {"Ca": 1.49, "Au": -0.63, "Sn": 0.6}, "charges_of_unlike_sites_e": {"Au1": -0.59, "Au2": -0.58, "Au3": -0.69}, "mean_basin_volumes_Å3": {"Ca": 14.0, "Au": 24.7, "Sn": 20.4}}, "structure": {"cell": {"a": 4.322, "b": 10.451, "c": 13.494}, "sites": [["Ca", "2a", 0, 0, 0], ["Ca", "4i", 0, 0, 0.2891], ["Au", "2d", 0.5, 0, 0.5], ["Au", "8l", 0, 0.2973, 0.1464], ["Au", "8l", 0, 0.3721, 0.3485], ["Sn", "4h", 0, 0.1886, 0.5]], "relaxed_in": "r²SCAN", "starting_structure": "a calculated one from the Alexandria database"}, "ground_state": {"method": "r²SCAN", "program": "our DFT code", "energy_above_hull_meV_per_atom": 40, "magnetic_order": "none"}, "run_times": {"this_property": ["Our DFT code, r²SCAN single point with Bader charges (14 atoms, 288 k-points): 19 s on 16 vCPUs (AMD EPYC)."]}}